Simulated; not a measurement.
{"formula": "AcCo4O8", "space_group": "C2/m", "property": "electric field gradients and quadrupole couplings", "method": {"name": "r²SCAN+U (U = 2.3 eV on Co)", "program": "dft", "known_error": "In our tests on 74 crystals, none a known magnet or with a U, 83 quadrupole couplings lay typically 10% from the measured ones, but small ones can be far off, and in four salts with nearly degenerate d orbitals Fe's Mössbauer splittings were mostly 1.6 to 3 times too large."}, "notes": ["The gradients are for atoms at rest. Vzz is the tensor's principal value of largest size. A coupling is the size of eQVzz/h, for the isotope's tabulated quadrupole moment Q (Stone, IAEA, INDC(NDS)-0833, 2021). A site's number counts its element's sites in the structure's order.", "We haven't compared a gradient at Ac with measurement, so the known error doesn't cover it.", "The gradients are those of the magnetic state, whose order, uneven filling of the orbitals or slight distortion can give a site a gradient or an asymmetry that the structure's symmetry forbids. Where it makes a site's atoms differ, the largest is given. An NQR line leaves out the hyperfine field of that order, which would split it.", "The values leave out spin–orbit coupling.", "The remaining notes are on the crystal's structure and ground state.", "In our tests on oxides, the gap in r²SCAN with a U missed measured ones by 0.5 eV on average, and was about as often too wide as too narrow.", "r²SCAN+U can choose the wrong magnetic order, or give one to a crystal that really has none.", "With a U, an order of the d orbitals can distort a crystal far more than it really does."], "caution": "The crystal's structure or ground state is in some doubt; see the notes after the results.", "structure": {"cell": {"a": 9.729, "b": 5.634, "c": 6.759, "beta": 119.94}, "sites": [["Co", "2a", 0, 0, 0], ["Co", "2b", 0, 0.5, 0], ["Co", "4e", 0.25, 0.25, 0], ["Ac", "2c", 0, 0, 0.5], ["O", "4i", 0.2208, 0, 0.1645], ["O", "4i", 0.2747, 0, 0.8298], ["O", "8j", 0.0233, 0.2478, 0.8299]], "relaxed_in": "r²SCAN+U (U = 2.3 eV on Co)", "starting_structure": "a guess, made by putting other elements into another crystal's structure, and relaxing or resizing it with learned potentials"}, "values": {"sites": {"Co1": {"Vzz_1e21_V_per_m2": 13.5, "asymmetry": 0.69, "Vzz_axis": "at 61° to its shortest bond (to O)", "isotope": "59Co", "quadrupole_coupling_size_MHz": 137, "highest_NQR_line_MHz": 27.9}, "Co2": {"Vzz_1e21_V_per_m2": -1.86, "asymmetry": 0.12, "Vzz_axis": "towards a neighbouring O", "isotope": "59Co", "quadrupole_coupling_size_MHz": 18.9, "highest_NQR_line_MHz": 4.04}, "Co3": {"Vzz_1e21_V_per_m2": 1.79, "asymmetry": 0.77, "Vzz_axis": "towards a neighbouring O", "isotope": "59Co", "quadrupole_coupling_size_MHz": 18.2, "highest_NQR_line_MHz": 3.65}, "Ac": {"Vzz_1e21_V_per_m2": -73.6, "asymmetry": 0.17}, "O1": {"Vzz_1e21_V_per_m2": 3.89, "asymmetry": 0.42, "isotope": "17O", "quadrupole_coupling_size_MHz": 2.41, "highest_NQR_line_MHz": 0.699}, "O2": {"Vzz_1e21_V_per_m2": -2.49, "asymmetry": 0.12, "isotope": "17O", "quadrupole_coupling_size_MHz": 1.54, "highest_NQR_line_MHz": 0.461}, "O3": {"Vzz_1e21_V_per_m2": 3.43, "asymmetry": 0.61, "isotope": "17O", "quadrupole_coupling_size_MHz": 2.12, "highest_NQR_line_MHz": 0.599}}}, "ground_state": {"method": "r²SCAN+U", "program": "dft", "energy_above_hull_meV_per_atom": 36, "magnetic_order": "antiferromagnetic", "kind_of_order_is_decided_in_this_method": false}, "notes_on_the_results": {"notes": ["By Löwdin's projections, Co1's d orbitals hold 7.10 electrons, and dxy + dx²−y² − (dxz + dyz)/2 − dz² is +0.36, with z along the axis of Vzz; Co2's d orbitals hold 7.25 electrons, and dxy + dx²−y² − (dxz + dyz)/2 − dz² is −0.02, with z along the axis of Vzz; Co3's d orbitals hold 7.30 electrons, and dxy + dx²−y² − (dxz + dyz)/2 − dz² is +0.03, with z along the axis of Vzz. These counts move charge from anions to cations, so they compare only between sites with like neighbours, and to about 0.03 electron. A positive imbalance makes Vzz more positive, but uneven p orbitals, which aren't counted, often outweigh it.", "The remaining notes are on the crystal's structure and ground state.", "The crystal's relaxation began in space group R-3m with 13 atoms in the primitive cell, and didn't keep that symmetry.", "The magnetic order is undecided, since the lowest states are too close to rank with confidence.", "The electrons with a U may settle in several states, and this is the lowest that a search found in this cell."]}, "run_times": {"this_property": ["r²SCAN+U single point with electric field gradients (26 atoms, 144 k-points, spin-polarised): 3.2 min on 16 vCPUs (Intel Xeon).", "r²SCAN+U single point (26 atoms, 144 k-points, spin-polarised): 4.6 min on 16 vCPUs (Intel Xeon).", "Together these used 2.1 vCPU-hours."]}}